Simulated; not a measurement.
{"formula": "Ba3PdAs2", "space_group": "Pnma", "property": "effective masses", "method": {"name": "r²SCAN+rVV10 without spin–orbit coupling or phonons, as the bare bands' conductivity masses, averaged over each edge's carriers at 300 K", "program": "The DFT code and BoltzTraP2 26.3.1"}, "notes": ["A carrier's mass is the harmonic mean over directions.", "The distance to the next band is the least at one k-point, among the states within 0.1 eV of the edge.", "Coordinates of k are in the reciprocal axes of the conventional cell."], "caution": "Some of these results are doubtful; see the notes after them.", "values": {"electron_mass_mₑ": 0.57, "electron_masses_by_direction_mₑ": {"along b": 0.43, "along c": 0.45, "along a": 1.4}, "electron_density_of_states_mass_mₑ": 0.64, "effective_density_of_conduction_states_at_300_K_per_cm3": 1.3e+19, "conduction_bottom_at": "Γ", "distance_to_the_next_conduction_band_eV": 0.04, "hole_mass_mₑ": 0.65, "hole_masses_by_direction_mₑ": {"along b": 0.26, "along c": 2.2, "along a": 2.9}, "hole_density_of_states_mass_mₑ": 2.0, "effective_density_of_valence_states_at_300_K_per_cm3": 7.1e+19, "valence_top_at": "near k = (0, 0, 0.38)", "distance_to_the_next_valence_band_eV": 0.0}, "structure": {"cell": {"a": 12.874, "b": 4.675, "c": 12.469}, "sites": [["Ba", "4c", 0.0547, 0.25, 0.1225], ["Ba", "4c", 0.218, 0.25, 0.8], ["Ba", "4c", 0.3814, 0.25, 0.0525], ["Pd", "4c", 0.1233, 0.25, 0.3646], ["As", "4c", 0.3003, 0.25, 0.4855], ["As", "4c", 0.4747, 0.25, 0.8112]], "relaxed_in": "r²SCAN+rVV10", "starting_structure": "a calculated one from the Alexandria database"}, "ground_state": {"method": "r²SCAN+rVV10", "program": "dft", "energy_above_hull_meV_per_atom": 2, "magnetic_order": "none"}, "notes_on_the_results": {"notes": ["The gap of these bands, 0.43 eV, is well under HSE06's with spin–orbit coupling, 0.79, so a light band's mass is probably too light.", "The remaining notes are on the crystal's structure and ground state.", "In r²SCAN+rVV10, a gap as narrow as this crystal's is often half the real one, or less."], "on_the_method": {"known_error": "These bands' gap is far from HSE06's, which our tests don't cover, and a light band's mass can then be off by a factor of two or more."}}, "run_times": {"this_property": ["r²SCAN+rVV10 single point with band energies, 7 runs (24 atoms, 32 k-points): from 18 s (bands at 1 k-point) to 3.8 min (bands at 320 k-points) on 16 vCPUs, summing to 11 min.", "BoltzTraP2, band interpolation and Boltzmann transport (24 atoms, 12 bands, 490 irreducible k-points): 8 s on 4 vCPUs (Intel Xeon).", "Together these used 3.0 vCPU-hours."]}}